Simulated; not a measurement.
{"formula": "Rb2Li4BiSb", "space_group": "Pmm2", "property": "band gap", "method": {"name": "HSE06, without phonons or spin–orbit coupling, but for the values that name the coupling", "program": "dft", "known_error": "In our tests on 56 compounds of Tl, Pb or Bi, HSE06 without spin–orbit coupling missed the measured gap by 0.5 eV on average, and was usually too wide."}, "notes": ["The change that spin–orbit coupling makes to the gap is from HSE06 made self-consistent with it.", "In our tests on 16 gaps under 4 eV, HSE06 with the coupling was 0.2 eV narrower than measured on average, and it can be 1 eV narrower in an ionic crystal."], "structure": {"cell": {"a": 4.821, "b": 7.353, "c": 6.734}, "sites": [["Rb", "1a", 0, 0, 0], ["Rb", "1d", 0.5, 0.5, 0.2155], ["Li", "2g", 0, 0.1893, 0.5109], ["Li", "2h", 0.5, 0.3047, 0.6962], ["Bi", "1b", 0, 0.5, 0.7677], ["Sb", "1c", 0.5, 0, 0.4484]], "relaxed_in": "r²SCAN+rVV10", "starting_structure": "a calculated one from the Open Quantum Materials Database"}, "values": {"band_gap_eV": 1.07, "gap_type": "direct", "valence_top_at": "Γ", "conduction_bottom_at": "Γ", "least_direct_gap_eV": 1.07, "band_gap_with_spin_orbit_eV": 0.86, "least_direct_gap_with_spin_orbit_eV": 0.86}, "ground_state": {"method": "r²SCAN+rVV10", "program": "dft", "energy_above_hull_meV_per_atom": 1, "band_gap_eV": 0.92, "band_gap_with_spin_orbit_eV": 0.75, "magnetic_order": "none"}, "notes_on_the_results": {"notes": ["The coupling changes the ground state's gap by at most a third, and on average narrows its direct gaps by under a third of the least one, so the bands are taken not to be inverted by it."]}, "run_times": {"this_property": ["HSE06 single point (8 atoms, 64 k-points): 9 s on 16 vCPUs (AMD EPYC).", "HSE06 single point with band energies (8 atoms, 45 k-points, bands at 1 k-point): 10 s on 16 vCPUs (AMD EPYC).", "HSE06+SOC single point (8 atoms, 45 k-points): 1.7 min on 16 vCPUs (Intel Xeon).", "Together these used 32 vCPU-minutes."]}}